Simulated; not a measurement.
{"material": "amorphous Al₀.₆Sc₀.₄O₁.₅ on GaSb", "family": "amorphous insulators on silicon, germanium and other cubic channels", "design": {"channel": "GaSb", "host": "Al", "guest": "Sc", "share": 0.4, "nitrogen": 0}, "what": "one cell of amorphous Al₀.₆Sc₀.₄O₁.₅", "formula": "Al29Sc19O72", "method": "Quenched from the melt with the learned potential PET-MAD, which also gave the vibrations, and relaxed with its cell in r²SCAN (our DFT code). The gap with vibrations is from one snapshot, so its difference from the gap at rest is noisy. A gap is at Γ. It passes over one filled level for every 20 anions, and up to as many empty ones that are spread over fewer than ten atoms. Our DFT code is version 0.2.0, and VASP is version 6.6.1, in our patched build r10. PET-MAD gives forces in two ways, as the gradient of its energy and by a quicker direct prediction, which needn't agree with it. This cell was quenched with the gradient, and the glasses in the method's own check against measurements with the direct forces. The optical permittivity is from r²SCAN in VASP.", "check_against_measurements": {"summary": "This method failed its check, against internal photoemission from one group on 12 channels and photoemission from seven groups on silicon. Between channels, a change in the insulator's conduction edge over the channel's valence edge was 0.68 eV off (root mean square), where 0.5 was allowed and predicting no change gives 0.70. A change of insulator was 0.69 eV off for electrons, against 0.64, and 0.87 for holes, against 0.92. Without silica, both were about twice as far off as predicting no change. Against internal photoemission, the conduction edges of insulators other than silica lay 0.5 eV too low on silicon, on average, and 0.5 eV too high on germanium. Barriers for holes were 0.7 eV too high on average, and Al₂O₃'s and HfO₂'s on silicon 0.9 to 2.3 eV too high. Nine of the alloy channels weren't compared, SiGe among them. The channel's gap, which the barrier for electrons subtracts, is unchecked, as are the density, the permittivity and the bonds.", "properties": {}}, "caveats": ["By our own rule, a cell is partly crystallised if its cations' strongest Bragg peak is over half a perfect crystal's. Glassy ones have 0.15 to 0.4 of it, and some lie between.", "The hybrid's gaps of these glasses can miss those of real films by about 2 eV either way. Silica's is 9.9 eV against a measured 8.9 (Afanas'ev and Stesmans, 2000)."], "quench_ps": 13.8, "partly_crystallised": false, "density_g_cm3": 3.277, "optical_permittivity_zz": 3.328, "gap_ev": {"r2scan": 4.502, "hse06": 5.635, "dielectric_dependent_pbe0": 6.879, "dielectric_dependent_pbe0_with_vibrations": 6.473}, "cations": {"Al": {"anions_around": 4.345, "median_bond_angstrom": 1.788}, "Sc": {"anions_around": 5.842, "median_bond_angstrom": 2.112}}, "largest_force_left_ev_angstrom": 0.039, "structure_from_learned_potential": {"lattice_angstrom": [[11.236, 0.0, 0.0], [0.0, 11.236, 0.0], [0.0, 0.0, 11.236]], "sites_fractional": [["O", 0.8255, 0.4554, 0.1524], ["Al", 0.0397, 0.0483, 0.0679], ["O", 0.4775, 0.3507, 0.2275], ["O", 0.1854, 0.8018, 0.2665], ["Al", 0.7235, 0.6942, 0.3746], ["O", 0.1423, 0.1102, 0.1696], ["Al", 0.2805, 0.6832, 0.2428], ["Sc", 0.1843, 0.3667, 0.9031], ["O", 0.4663, 0.0082, 0.8807], ["Al", 0.8475, 0.9511, 0.4095], ["O", 0.041, 0.4577, 0.7122], ["O", 0.36, 0.0439, 0.6613], ["O", 0.6511, 0.9057, 0.6434], ["Sc", 0.0224, 0.6147, 0.8275], ["O", 0.5693, 0.154, 0.3907], ["O", 0.591, 0.4344, 0.7799], ["O", 0.137, 0.9203, 0.0638], ["O", 0.9019, 0.5185, 0.9112], ["Al", 0.4366, 0.0627, 0.3934], ["Al", 0.4864, 0.1248, 0.0082], ["O", 0.2381, 0.31, 0.2919], ["O", 0.7905, 0.2594, 0.4476], ["O", 0.195, 0.6323, 0.6571], ["O", 0.5308, 0.2306, 0.9008], ["O", 0.1984, 0.9868, 0.8167], ["Al", 0.7125, 0.1689, 0.343], ["Sc", 0.6485, 0.5433, 0.6226], ["O", 0.0212, 0.784, 0.8874], ["Al", 0.1047, 0.9978, 0.4585], ["Al", 0.766, 0.0345, 0.1312], ["O", 0.3019, 0.4586, 0.7713], ["Al", 0.1887, 0.4724, 0.6597], ["O", 0.111, 0.0991, 0.5919], ["Al", 0.3447, 0.9372, 0.7899], ["Sc", 0.8733, 0.3778, 0.3149], ["O", 0.8777, 0.9121, 0.7092], ["O", 0.9778, 0.3858, 0.4577], ["Al", 0.2454, 0.4427, 0.3827], ["O", 0.9628, 0.6867, 0.6604], ["Sc", 0.4798, 0.3187, 0.412], ["O", 0.9967, 0.3124, 0.214], ["O", 0.8406, 0.0523, 0.5293], ["O", 0.7316, 0.2722, 0.2252], ["Sc", 0.6345, 0.4326, 0.1805], ["O", 0.0266, 0.6045, 0.1323], ["Sc", 0.0731, 0.119, 0.7733], ["O", 0.7997, 0.4126, 0.6524], ["Al", 0.3141, 0.9254, 0.5483], ["O", 0.7036, 0.6671, 0.7415], ["Al", 0.6131, 0.9471, 0.9303], ["Al", 0.1437, 0.8769, 0.9147], ["O", 0.1661, 0.864, 0.5614], ["O", 0.4183, 0.7176, 0.3063], ["O", 0.3638, 0.1922, 0.4508], ["O", 0.6015, 0.8005, 0.964], ["Al", 0.3747, 0.7327, 0.9966], ["Al", 0.4469, 0.4235, 0.7167], ["O", 0.3937, 0.845, 0.1025], ["O", 0.7729, 0.8241, 0.455], ["O", 0.0455, 0.1371, 0.3876], ["O", 0.9954, 0.9033, 0.3843], ["O", 0.1441, 0.5393, 0.931], ["Al", 0.537, 0.8336, 0.5723], ["Sc", 0.3542, 0.6573, 0.7491], ["O", 0.8414, 0.7103, 0.2593], ["O", 0.3987, 0.8239, 0.6688], ["O", 0.247, 0.3941, 0.071], ["Sc", 0.2679, 0.2065, 0.6017], ["Sc", 0.8788, 0.9043, 0.8864], ["O", 0.1969, 0.2448, 0.7666], ["Al", 0.629, 0.3538, 0.9079], ["Al", 0.7129, 0.2978, 0.5829], ["Al", 0.8889, 0.567, 0.0629], ["O", 0.3696, 0.1713, 0.0906], ["O", 0.4285, 0.2779, 0.6663], ["O", 0.3959, 0.4886, 0.4085], ["O", 0.4635, 0.564, 0.6467], ["O", 0.2563, 0.9966, 0.4081], ["O", 0.2892, 0.8019, 0.8801], ["O", 0.7688, 0.6621, 0.0337], ["Al", 0.1073, 0.2205, 0.2727], ["Sc", 0.0221, 0.724, 0.2962], ["O", 0.8128, 0.8985, 0.0703], ["Al", 0.7515, 0.7722, 0.14], ["Sc", 0.5116, 0.143, 0.7364], ["O", 0.4504, 0.6375, 0.8979], ["O", 0.2175, 0.3898, 0.5317], ["O", 0.7829, 0.5989, 0.4983], ["Sc", 0.8889, 0.2898, 0.064], ["O", 0.7246, 0.0064, 0.8416], ["O", 0.6275, 0.5659, 0.3087], ["O", 0.9999, 0.0264, 0.9158], ["O", 0.7702, 0.0314, 0.291], ["O", 0.4329, 0.9888, 0.2571], ["O", 0.2886, 0.643, 0.0919], ["O", 0.9276, 0.2063, 0.7068], ["O", 0.4595, 0.9296, 0.4788], ["Al", 0.3389, 0.3052, 0.163], ["Al", 0.0946, 0.726, 0.577], ["Al", 0.1697, 0.5385, 0.0911], ["Sc", 0.8003, 0.7732, 0.6288], ["O", 0.7745, 0.3024, 0.9231], ["O", 0.0204, 0.2916, 0.9363], ["O", 0.6351, 0.8026, 0.2397], ["O", 0.6049, 0.4663, 0.0138], ["O", 0.6191, 0.0487, 0.0604], ["O", 0.6712, 0.1657, 0.6605], ["O", 0.2012, 0.5519, 0.2784], ["Al", 0.4877, 0.8449, 0.2285], ["Al", 0.7597, 0.0226, 0.6747], ["O", 0.0438, 0.6448, 0.452], ["O", 0.5738, 0.6984, 0.4939], ["Al", 0.4953, 0.6069, 0.3878], ["Sc", 0.9324, 0.5223, 0.5594], ["Sc", 0.6327, 0.6339, 0.9086], ["Sc", 0.9013, 0.3571, 0.8038], ["Sc", 0.9569, 0.2035, 0.5296], ["Sc", 0.2552, 0.9588, 0.2025], ["O", 0.5989, 0.388, 0.5259], ["O", 0.8975, 0.1146, 0.1021]]}, "structure_after_r2scan": {"lattice_angstrom": [[11.28, -0.131, -0.081], [-0.131, 11.214, 0.081], [-0.081, 0.081, 11.175]], "sites_fractional": [["O", 0.8269, 0.4602, 0.1542], ["Al", 0.0351, 0.0457, 0.0688], ["O", 0.4798, 0.3503, 0.2225], ["O", 0.1869, 0.8007, 0.2693], ["Al", 0.7246, 0.6975, 0.3646], ["O", 0.1401, 0.1095, 0.1689], ["Al", 0.2765, 0.6811, 0.2468], ["Sc", 0.184, 0.3661, 0.9028], ["O", 0.4671, 0.0022, 0.8849], ["Al", 0.8487, 0.9545, 0.4079], ["O", 0.0401, 0.4575, 0.7122], ["O", 0.3583, 0.0419, 0.6652], ["O", 0.6529, 0.9014, 0.6387], ["Sc", 0.0243, 0.6129, 0.8285], ["O", 0.5682, 0.1536, 0.3852], ["O", 0.5895, 0.4372, 0.7827], ["O", 0.1311, 0.9177, 0.0678], ["O", 0.9092, 0.5105, 0.9166], ["Al", 0.4344, 0.0629, 0.3936], ["Al", 0.4866, 0.1207, 0.0133], ["O", 0.2437, 0.3042, 0.2925], ["O", 0.7897, 0.2603, 0.4474], ["O", 0.1954, 0.6296, 0.6482], ["O", 0.5332, 0.2278, 0.9059], ["O", 0.1996, 0.9918, 0.825], ["Al", 0.7112, 0.1697, 0.3416], ["Sc", 0.6463, 0.5435, 0.6211], ["O", 0.0173, 0.7806, 0.8882], ["Al", 0.1052, 0.0012, 0.459], ["Al", 0.7696, 0.0386, 0.1316], ["O", 0.3006, 0.4596, 0.771], ["Al", 0.1861, 0.4694, 0.6574], ["O", 0.1098, 0.0983, 0.5942], ["Al", 0.3403, 0.9356, 0.7934], ["Sc", 0.8777, 0.3775, 0.3122], ["O", 0.8754, 0.9113, 0.712], ["O", 0.9759, 0.3889, 0.46], ["Al", 0.2494, 0.4366, 0.3829], ["O", 0.9641, 0.6868, 0.6583], ["Sc", 0.4832, 0.318, 0.4085], ["O", 0.0024, 0.3176, 0.2125], ["O", 0.8408, 0.0518, 0.5295], ["O", 0.7331, 0.2739, 0.2235], ["Sc", 0.6377, 0.4339, 0.1808], ["O", 0.0315, 0.6072, 0.1321], ["Sc", 0.0709, 0.1183, 0.776], ["O", 0.7981, 0.4132, 0.6534], ["Al", 0.3135, 0.9265, 0.5499], ["O", 0.7049, 0.6667, 0.7423], ["Al", 0.6136, 0.946, 0.9363], ["Al", 0.1376, 0.8782, 0.9171], ["O", 0.1654, 0.8653, 0.5616], ["O", 0.4169, 0.7179, 0.3053], ["O", 0.3705, 0.1921, 0.4582], ["O", 0.6199, 0.8013, 0.9872], ["Al", 0.3669, 0.7341, 0.997], ["Al", 0.4448, 0.4232, 0.7199], ["O", 0.3955, 0.8491, 0.0967], ["O", 0.7759, 0.8239, 0.4495], ["O", 0.046, 0.1409, 0.3882], ["O", 0.9953, 0.9086, 0.381], ["O", 0.1481, 0.5391, 0.9312], ["Al", 0.5335, 0.8312, 0.5727], ["Sc", 0.3525, 0.6553, 0.748], ["O", 0.8372, 0.7114, 0.2475], ["O", 0.3977, 0.8229, 0.6717], ["O", 0.2468, 0.3918, 0.0721], ["Sc", 0.2688, 0.2059, 0.6053], ["Sc", 0.874, 0.8944, 0.8893], ["O", 0.1939, 0.2477, 0.7651], ["Al", 0.6305, 0.3539, 0.9094], ["Al", 0.7136, 0.2968, 0.5816], ["Al", 0.8931, 0.5718, 0.0636], ["O", 0.3681, 0.1672, 0.0905], ["O", 0.4276, 0.2757, 0.6778], ["O", 0.3991, 0.4849, 0.408], ["O", 0.4625, 0.5643, 0.6489], ["O", 0.2561, 0.0016, 0.4085], ["O", 0.2789, 0.7991, 0.8792], ["O", 0.782, 0.6684, 0.0192], ["Al", 0.1084, 0.2202, 0.2697], ["Sc", 0.0159, 0.733, 0.2901], ["O", 0.8196, 0.905, 0.0743], ["Al", 0.7388, 0.7757, 0.1228], ["Sc", 0.5139, 0.1404, 0.7404], ["O", 0.4535, 0.6522, 0.8992], ["O", 0.217, 0.3855, 0.5321], ["O", 0.7794, 0.6014, 0.4969], ["Sc", 0.8937, 0.296, 0.061], ["O", 0.721, 0.002, 0.8409], ["O", 0.6256, 0.5667, 0.3075], ["O", 0.9968, 0.0201, 0.9165], ["O", 0.7714, 0.0359, 0.2911], ["O", 0.4316, 0.9869, 0.258], ["O", 0.288, 0.6425, 0.0956], ["O", 0.9263, 0.2045, 0.7061], ["O", 0.4567, 0.9305, 0.4816], ["Al", 0.3404, 0.3019, 0.1614], ["Al", 0.0938, 0.7254, 0.5724], ["Al", 0.17, 0.5352, 0.094], ["Sc", 0.8001, 0.7735, 0.6251], ["O", 0.7741, 0.3027, 0.9225], ["O", 0.0219, 0.2864, 0.9335], ["O", 0.634, 0.8009, 0.2383], ["O", 0.6107, 0.4696, 0.0121], ["O", 0.6212, 0.0485, 0.0637], ["O", 0.6708, 0.1635, 0.6599], ["O", 0.2027, 0.5448, 0.2793], ["Al", 0.4873, 0.8457, 0.2261], ["Al", 0.7587, 0.0207, 0.6751], ["O", 0.0373, 0.6497, 0.4458], ["O", 0.5706, 0.6983, 0.4951], ["Al", 0.4955, 0.6075, 0.3855], ["Sc", 0.9283, 0.5249, 0.558], ["Sc", 0.6345, 0.6326, 0.9077], ["Sc", 0.901, 0.3544, 0.8016], ["Sc", 0.9575, 0.2042, 0.5295], ["Sc", 0.2544, 0.9603, 0.2023], ["O", 0.5985, 0.3855, 0.528], ["O", 0.8999, 0.1209, 0.1009]]}, "run_times": ["r²SCAN and HSE06 on the channel's crystal in our DFT code (8 atoms): 64 s on 16 vCPUs (AMD EPYC).", "melt and quench of the insulator on the channel with PET-MAD, 10 runs (275 atoms): 734 to 2,001 s each on 16 vCPUs (AMD EPYC, Intel Xeon).", "r²SCAN relaxation of the stack in our DFT code, 10 runs (275 atoms): 296 to 465 s each on 16 vCPUs (AMD EPYC, Intel Xeon).", "melt, quench and vibrations of the glass with PET-MAD, on its energy's gradient, 6 runs (120 atoms): 4,727 to 6,470 s each on 4 vCPUs (AMD EPYC).", "r²SCAN relaxation of the glass in our DFT code, 6 runs (120 atoms): 96 to 236 s each on 16 vCPUs (AMD EPYC, Intel Xeon).", "levels of the glass in our DFT code, once with HSE06 and twice with dielectric-dependent PBE0, 6 runs (120 atoms): 203 to 585 s each on 16 vCPUs (AMD EPYC, Intel Xeon)."]}